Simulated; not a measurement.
{"formula": "La4SnGeO", "space_group": "Cmcm", "property": "magnetic ground state among collinear orders", "method": {"name": "r²SCAN", "program": "dft", "known_error": "On metals with no moment on V to Ni or in an f shell in our tests, it told rightly whether a magnet has a net moment or is an antiferromagnet in 4 of 7, gave moments to 7 of 18 that have no magnetic order, and made weak magnets' moments several times too large. Its competing phases and elements may have used any of our builds. Put on one zero, their energies agreed within 0.13 meV per atom in nine of ten, but about one magnetic run in fifty ended in another state."}, "notes": ["The moments are spins alone, and a site's is that within a sphere whose radius is about 0.4 of its atom's shortest bond.", "A label such as La1 counts that element's sites, in the structure's order.", "The values with spin–orbit coupling rest on a further run, with no atom moved and the spins started along c. All the others leave it out.", "The polarisation is averaged over about 0.1 eV.", "r²SCAN can give a metal moments that are too large, or that the real one lacks, and can choose the wrong order."], "caution": "Some of these results are doubtful; see the notes after them.", "values": {"magnetic_order": "ferromagnetic", "kind_of_order_is_decided_in_this_method": true, "net_moment_μB_per_formula_unit": 1.4, "magnetisation_T": 0.081, "site_moments_μB": {"La1": 0.22, "La2": 0.05, "La3": 0.06, "Sn": -0.04, "Ge": -0.04}, "spin_polarisation_at_fermi_level_percent": 55, "with_spin_orbit": {"sizes_of_spin_moments_μB": {"La": {"from": 0.04, "to": 0.21}}, "net_spin_moment_μB_per_formula_unit": 1.27}, "without_it_on_the_same_k_points": {"sizes_of_spin_moments_μB": {"La": {"from": 0.04, "to": 0.21}}, "net_spin_moment_μB_per_formula_unit": 1.25}, "list_of_orders": [{"order": "parallel spins", "energy_meV_per_magnetic_atom": 0}, {"order": "spins opposed in all of the La1–La1 pairs at 6.73 Å and half at 8.20 Å", "energy_meV_per_magnetic_atom": 24}, {"order": "spins opposed in none of the La1–La1 pairs at 6.73 Å and all at 8.20 Å", "energy_meV_per_magnetic_atom": 41}, {"order": "no moments", "energy_meV_per_magnetic_atom": 57}]}, "structure": {"cell": {"a": 6.733, "b": 17.647, "c": 6.767}, "sites": [["La", "4c", 0, 0.0611, 0.25], ["La", "4c", 0, 0.4235, 0.25], ["La", "8d", 0.25, 0.25, 0], ["Sn", "4c", 0, 0.6114, 0.25], ["Ge", "4c", 0, 0.8821, 0.25], ["O", "4c", 0, 0.2862, 0.25]], "relaxed_in": "r²SCAN", "starting_structure": "a calculated one from the Alexandria database"}, "ground_state": {"method": "r²SCAN", "program": "dft", "energy_above_hull_meV_per_atom": 74}, "notes_on_the_results": {"notes": ["By their coarse meshes of k-points, the list's energies can be several meV off.", "This is the lowest state found from ten collinear starts. The list's distances and energies, per magnetic atom, are from rougher runs with fewer k-points, on the structure relaxed from parallel spins. Most of the moment lies outside the spheres of the atoms that count as magnetic, so these energies aren't couplings between those atoms' spins. The atoms that count as magnetic here are 1/4 of the La."]}}